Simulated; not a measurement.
{"formula": "Li3NbO4", "space_group": "P2/c", "property": "point defect", "of": {"defect": "Nb on Li's site", "site": ["Li", "2e", 0, 0.0884, 0.25]}, "method": {"name": "DD-RSH-CAM supercell at one k-point, with the atoms held where r²SCAN left them after a search in PBEsol, and corrected for its size", "program": "VASP 6.6.1, with our DFT code for the band gap and the permittivities, and pydefect 0.10.1 for the correction"}, "notes": ["Where Nb has a partly filled d or f shell, its levels are less sure, since its structures and spins come from semilocal functionals, and a hybrid too can misplace such a shell.", "Each charge's spin was chosen at a k-point that splits degenerate levels, and in PBEsol unless another came close there, so a higher one may be the true one. Only the nearest neighbours are listed, so longer bonds may be left out.", "The remaining notes are on the crystal's structure and ground state.", "In a wide-gap oxide of Ti, V, Nb, Ta, Mo or W, the gap in r²SCAN is typically 0 to 15% below the measured edge of absorption, by our tests."], "caution": "Some of these results are doubtful; see the notes after them.", "values": {"host_band_gap_eV": 7.04, "stable_charges": [4, 3, 2, 1, 0, -1, -2, -4], "transition_levels": [{"charges": "+4/+3", "above_valence_band_eV": 4.14, "below_conduction_band_eV": 2.9}, {"charges": "+3/+2", "above_valence_band_eV": 4.32, "below_conduction_band_eV": 2.73}, {"charges": "+2/+1", "above_valence_band_eV": 4.64, "below_conduction_band_eV": 2.4}, {"charges": "+1/0", "above_valence_band_eV": 5.18, "below_conduction_band_eV": 1.86}, {"charges": "0/-1", "above_valence_band_eV": 5.36, "below_conduction_band_eV": 1.69}, {"charges": "-1/-2", "above_valence_band_eV": 5.78, "below_conduction_band_eV": 1.26}, {"charges": "-2/-4", "above_valence_band_eV": 5.99, "below_conduction_band_eV": 1.06}]}, "structure": {"cell": {"a": 5.11, "b": 6.009, "c": 5.109, "beta": 108.78}, "sites": [["Li", "2e", 0, 0.0884, 0.25], ["Li", "2e", 0, 0.6283, 0.25], ["Li", "2f", 0.5, 0.8713, 0.25], ["Nb", "2f", 0.5, 0.3416, 0.25], ["O", "4g", 0.257, 0.136, 0.0172], ["O", "4g", 0.2749, 0.3901, 0.4976]], "relaxed_in": "r²SCAN", "starting_structure": "a calculated one from the Open Quantum Materials Database"}, "ground_state": {"method": "r²SCAN", "program": "our DFT code", "energy_above_hull_meV_per_atom": 6, "magnetic_order": "none"}, "notes_on_the_results": {"notes": ["Charges from +4 to −4 were calculated, in a supercell of 96 atoms whose images lie 9.8 Å apart. There, at one mean-value k-point, away from Γ, VASP relaxed 36 defect structures with PBEsol, and then, with r²SCAN, the best at each charge that the defect held. A relaxation stops, often at its first step in the second functional, once it is predicted to gain under 4 meV more in the first or 8 meV in the second, and that gain is counted. One that runs out of steps may have up to 50 meV left. The size correction (after Kumagai and Oba) uses a static permittivity of 15 to 29 by axis. Of three sites it is on the one that is lowest at a charge of +4, by 0.21 and 0.62 eV in PBEsol. Its other charges were started only there, and on another site its levels may differ.", "VASP then ran DD-RSH-CAM on nine of the defect's structures and on the perfect cell, with the atoms held. Those are the states that were stable in r²SCAN or might become so, with any other spin that lay lowest in PBEsol but that neither of the two could hold, and the hybrid hasn't tested any other charge. The valence-band top is the perfect cell's highest level, moved by r²SCAN's step from its k-point to the true top, and the gap of 7.0 eV is DD-RSH-CAM's by our DFT code. DD-RSH-CAM's share of exact exchange falls from 100% at short range to 26% at long range, which is the inverse of the crystal's electronic permittivity, and is half way between at 0.3 Å. Where a band edge is made of d levels whose shell isn't full, DD-RSH-CAM's gap can be far too wide: by 1 to 3 eV in the monoxides from MnO to NiO (Liu et al., 2020, J. Phys.: Condens. Matter 32, 015502). In our tests it is 0.7 eV too wide in TiO₂, whose shell is empty, and in LiCoO₂, whose cobalt has no moment, it is 6.5 eV where HSE06 gives 4.2.", "As the Fermi level rises through the gap, the defect's charge goes from +4 to +3, then +2, then +1, then 0, then −1, then −2, then −4. (+4/+3) lies 4.14 eV above the valence-band top and 2.90 eV below the conduction-band bottom. (+3/+2) lies 4.32 eV above the valence-band top and 2.73 eV below the conduction-band bottom. (+2/+1) lies 4.64 eV above the valence-band top and 2.40 eV below the conduction-band bottom. (+1/0) lies 5.18 eV above the valence-band top and 1.86 eV below the conduction-band bottom. (0/−1) lies 5.36 eV above the valence-band top and 1.69 eV below the conduction-band bottom. (−1/−2) lies 5.78 eV above the valence-band top and 1.26 eV below the conduction-band bottom. (−2/−4) lies 5.99 eV above the valence-band top and 1.06 eV below the conduction-band bottom. It takes more than one electron at once (negative U), and there the charge −3 lies 0.38 eV higher.", "Counting from the valence-band top, the study from r²SCAN's energies, in HSE06's gap of 5.5 eV, has (+4/+3) at 3.29 eV; (+3/+2) at 3.30 eV; (+2/+1) at 3.76 eV; (+1/0) at 3.93 eV; (0/−1) at 4.28 eV; (−1/−2) at 4.74 eV; (−2/−4) at 4.85 eV. That puts (+4/+3) 2.19 eV, (+3/+2) 2.18 eV, (+2/+1) 1.72 eV, (+1/0) 1.55 eV, (0/−1) 1.19 eV, (−1/−2) 0.74 eV and (−2/−4) 0.63 eV below HSE06's conduction-band bottom. Not all of that study's levels are settled.", "At a charge of +4, it has 6 O at 1.98 to 2.10 Å, where Li had 6 O at 2.06 to 2.39 Å. At a charge of +3, with one unpaired electron and 69% of the atoms' spin on one Nb, it has 6 O at 1.99 to 2.12 Å, where Li had 6 O at 2.06 to 2.39 Å. At a charge of +2, it has 6 O at 2.00 to 2.17 Å, where Li had 6 O at 2.06 to 2.39 Å, and lies 0.3 Å off the site. At a charge of +1, with one unpaired electron and 75% of the atoms' spin on one Nb, it has 6 O at 2.04 to 2.20 Å, where Li had 6 O at 2.06 to 2.39 Å, and lies 0.3 Å off the site. At a charge of 0, it has 6 O at 2.10 to 2.17 Å, where Li had 6 O at 2.06 to 2.39 Å, and lies 0.3 Å off the site.", "At a charge of +4, DD-RSH-CAM leaves a force of 1.4 eV/Å, net of any in the perfect cell, on an atom, so that state might gain up to some tenths of an eV by relaxing.", "The charges +3 and 0 are stable by 0.09 eV at most, which is within this method's error, so they may not all be stable. In the study in r²SCAN, the last electron at a charge of −2 and −4 is bound hardly more deeply, if at all, than one that traps itself in the perfect crystal, which gains 0.81 eV with its self-interaction avoided. So it may belong or pass to the host, and those charges may not be stable.", "The remaining notes are on the crystal's structure and ground state.", "The crystal lies 6 meV per atom above another structure of this formula, a measured one (COD 2009724) in space group I-43m."], "on_the_method": {"known_error": "This sort of defect wasn't checked systematically, but donors' levels deeper than 0.1 eV were 0.4 eV from measured ones on average, and anion vacancies' 0.2 eV."}}, "run_times": {"this_property": ["Our DFT code, r²SCAN DFPT permittivity and Born charges with their ground state (16 atoms, 60 k-points, further k-points of its own for the field's response): 8 s on 16 vCPUs (AMD EPYC).", "Our DFT code, RPA@r²SCAN dielectric matrix at one q-point with its ground state (16 atoms, 4 k-points, 1,333 empty bands, 150 eV screening cutoff): 22 s on 16 vCPUs (Intel Xeon).", "Our DFT code, DD-RSH-CAM single point (16 atoms, 45 k-points): 35 s on 16 vCPUs (Intel Xeon).", "Our DFT code, DD-RSH-CAM's screened stand-in single point with band energies (16 atoms, 45 k-points, bands at 6 k-points): 62 s on 16 vCPUs (Intel Xeon).", "Our DFT code, r²SCAN single point (16 atoms, 60 k-points): 5 s on 4 vCPUs (Intel Xeon).", "Our DFT code, HSE06 single point with band energies (16 atoms, 45 k-points, bands at 6 k-points): 29 s on 16 vCPUs (AMD EPYC).", "Our DFT code, r²SCAN single point with band energies (16 atoms, 144 k-points, bands at 4 k-points): 9 s on 4 vCPUs (Intel Xeon).", "Our DFT code, r²SCAN DFPT Γ-point phonons, permittivity and Born charges with their ground state (16 atoms, 60 k-points, further k-points of its own for the field's response): 24 s on 16 vCPUs (AMD EPYC).", "pydefect, finite-size charge corrections, 47 runs: 2 to 4 s each on 4 vCPUs, summing to 2.0 min.", "Its runs, timed or not, include those on the perfect crystal, and the semilocal search for the defect's structures."]}}